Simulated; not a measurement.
{"formula": "MnFe2Ni", "space_group": "I4/mmm", "property": "magnetocrystalline anisotropy and orbital moments", "method": {"name": "r²SCAN with spin–orbit coupling, in the projected form, by second variation, summed by tetrahedra", "program": "dft", "known_error": "On 20 ferromagnetic metals in our tests, given their measured structures and orders, it had the measured easy direction for 16 and the anisotropy constant within a factor of two for 10, but another order can reverse its sign. r²SCAN has no unique form for spins that can tilt. On 60 random magnets with small cells, in the DFT code but with smearing, older PAW data and coarser k-meshes, the spin–orbit part in its multicollinear form, which we trust less, differed from the projected form's by a median of 21%, and had the other sign for 6. In the projected form, second variation came within 10% of self-consistent runs for 56 of the 58 of those that had both."}, "notes": ["In the calculated order, spins are parallel out to 2.49 Å, and opposed in all of the Fe–Mn pairs at 2.59 Å and in none of the Fe–Fe pairs at 3.52 Å. The real crystal's pattern can be another.", "The anisotropy field is 2K/M, the magnetic hardness is √(K/μ₀M²), and the bound on the energy product is for a coercivity as large as that field.", "The anisotropy is for 0 K, and includes the dipolar energy. We haven't tested the orbital moments against measurements.", "The remaining notes are on the crystal's structure and ground state.", "r²SCAN puts the magnetic metals Cr, Fe and Co too low in energy beside many of their compounds, so one that has been made can seem unstable, most of all where that element is among its competing phases.", "r²SCAN can give a metal moments that are too large, or that the real one lacks, and can choose the wrong order."], "values": {"anisotropy_constant_MJ_per_m3": 1.45, "anisotropy_energy_meV_per_magnetic_atom": 0.14, "easy_axis": "c", "direction_is_clear_of_the_k_point_error": true, "anisotropy_field_T": 7.0, "magnetic_hardness_parameter": 2.59, "bound_on_the_energy_product_kJ_per_m3": 54, "spin_magnetisation_T": 0.52, "orbital_moments_μB": {"spins along c": {"Mn": 0.015, "Fe": 0.054, "Ni": 0.023}, "spins along a": {"Mn": 0.014, "Fe": 0.051, "Ni": 0.034}}}, "structure": {"cell": {"a": 3.52, "c": 7.584}, "sites": [["Mn", "2a", 0, 0, 0], ["Fe", "4d", 0, 0.5, 0.25], ["Ni", "2b", 0, 0, 0.5]], "relaxed_in": "r²SCAN", "starting_structure": "a calculated one from the Alexandria database"}, "ground_state": {"method": "r²SCAN", "program": "dft", "energy_above_hull_meV_per_atom": 146, "magnetic_order": "ferrimagnetic"}, "notes_on_the_results": {"notes": ["Spin–orbit coupling is added to the collinear state by second variation. In r²SCAN the spin moments within atomic spheres are Mn −3.45, Fe 2.73, Ni 0.36 μB. The magnetic atoms are taken to be those of Mn and Fe.", "The easy axis is c. Spins at right angles to it, along a, cost 0.141 meV per magnetic atom more, so K = 1.45 MJ/m³, to within about 0.02 from the k-points and how they are summed.", "In meV per magnetic atom, the energy along a less that along c is made of +0.235 from spin–orbit coupling in second variation with smearing, +0.001 from removing the smearing and −0.095 from the dipolar fields between the atoms (without a sample's shape). Half the change in each element's spin–orbit energy is Mn +0.051, Fe +0.227, Ni −0.046. That splits what two elements cause together equally between them, and would add up to the first part if second order were exact.", "Orbital moments are means over a site's atoms, projected on orthogonalised (Löwdin) atomic orbitals, in second variation, and positive where parallel to the atom's spin.", "The dipolar part is summed over the spin density of the run without spin–orbit coupling. It leaves out each atom's field on itself, taking an atom to be all the points that lie nearest to it. With touching spheres as the atoms, it would be −0.093 meV per magnetic atom, in place of −0.095.", "In its projected form, r²SCAN sees the spin density only along the direction that is being tested, so a tilt of the spins away from that direction has no exchange field.", "The finest k-mesh has 6,912 points. The directions' energies are summed on it by tetrahedra, which have no smearing but converge more slowly with the k-mesh. The density, the spin and orbital moments and the elements' shares have a Gaussian smearing of 0.1 eV. The PAW data and the cutoff, of 561 eV, are the defaults of the DFT code."]}, "run_times": {"this_property": ["r²SCAN single point (4 atoms, 864 k-points, spin-polarised): 19 s on 4 vCPUs (Intel Xeon).", "NumPy and SciPy, dipolar sum over the spin density: 3 s on 4 vCPUs (Intel Xeon).", "r²SCAN single point with force-theorem magnetic anisotropy, continued from the converged state (4 atoms, 864 k-points, 6,912-point k-mesh for the non-self-consistent bands, spin-polarised): 2.2 min on 4 vCPUs (Intel Xeon).", "Together these used 10 vCPU-minutes."]}}